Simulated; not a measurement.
{"formula": "CsRbMgBr4", "space_group": "P2_1/m", "property": "electric field gradients and quadrupole couplings", "method": {"name": "r²SCAN+rVV10", "program": "dft", "known_error": "In our tests on 74 crystals, 83 quadrupole couplings of various elements lay typically 10% from the measured ones, and within 25% four times in five, though small ones can be far off."}, "notes": ["The gradients are for atoms at rest. Vzz is the tensor's principal value of largest size. A coupling is the size of eQVzz/h, for the isotope's tabulated quadrupole moment Q (Stone, IAEA, INDC(NDS)-0833, 2021). A site's number counts its element's sites in the structure's order.", "The remaining notes are on the crystal's structure and ground state.", "The gap of a halide in r²SCAN+rVV10 is typically 25 to 35% too narrow, by our tests."], "caution": "Some of these results are doubtful; see the notes after them.", "values": {"sites": {"Cs": {"Vzz_1e21_V_per_m2": 2.33, "asymmetry": 0.93, "isotope": "133Cs", "quadrupole_coupling_size_MHz": 0.193, "highest_NQR_line_MHz": 0.038}, "Rb": {"Vzz_1e21_V_per_m2": -3.13, "asymmetry": 0.54, "isotope": "87Rb", "quadrupole_coupling_size_MHz": 10.1, "highest_NQR_line_MHz": 5.29}, "Mg": {"Vzz_1e21_V_per_m2": -0.37, "asymmetry": 0.98, "isotope": "25Mg", "quadrupole_coupling_size_MHz": 1.79, "highest_NQR_line_MHz": 0.476}, "Br1": {"Vzz_1e21_V_per_m2": 9.91, "asymmetry": 0.09, "Vzz_axis": "towards a neighbouring Mg", "isotope": "79Br", "quadrupole_coupling_size_MHz": 74.0, "highest_NQR_line_MHz": 37.0}, "Br2": {"Vzz_1e21_V_per_m2": 11.6, "asymmetry": 0.27, "Vzz_axis": "towards a neighbouring Mg", "isotope": "79Br", "quadrupole_coupling_size_MHz": 86.7, "highest_NQR_line_MHz": 43.9}, "Br3": {"Vzz_1e21_V_per_m2": 9.25, "asymmetry": 0.28, "Vzz_axis": "towards a neighbouring Mg", "isotope": "79Br", "quadrupole_coupling_size_MHz": 69.0, "highest_NQR_line_MHz": 35.0}}}, "structure": {"cell": {"a": 7.005, "b": 7.587, "c": 10.34, "beta": 111.6}, "sites": [["Cs", "2e", 0.1643, 0.25, 0.4038], ["Rb", "2e", 0.3105, 0.25, 0.9728], ["Mg", "2e", 0.6804, 0.25, 0.7807], ["Br", "2e", 0.8588, 0.25, 0.0395], ["Br", "2e", 0.9176, 0.25, 0.655], ["Br", "4f", 0.5473, 0.4898, 0.2775]], "relaxed_in": "r²SCAN+rVV10", "starting_structure": "a calculated one from the Alexandria database"}, "ground_state": {"method": "r²SCAN+rVV10", "program": "dft", "energy_above_hull_meV_per_atom": 31, "magnetic_order": "none"}, "notes_on_the_results": {"notes": ["By Löwdin's projections, Br1's p orbital along the axis of Vzz holds 1.83 electrons, and the two across it 1.94 each on average; Br2's p orbital along the axis of Vzz holds 1.82 electrons, and the two across it 1.91 each on average; Br3's p orbital along the axis of Vzz holds 1.85 electrons, and the two across it 1.90 each on average. These counts move charge from anions to cations, so they compare only between sites with like neighbours, and to about 0.03 electron. In our tests an imbalance of under 0.2 electron followed the gradient poorly.", "Where the asymmetry is near 1, Vzz's sign and axis say little."]}, "run_times": {"this_property": ["r²SCAN+rVV10 single point with electric field gradients (14 atoms, 72 k-points): 9 s on 16 vCPUs (Intel Xeon).", "r²SCAN+rVV10 single point (14 atoms, 72 k-points): 13 s on 16 vCPUs (Intel Xeon).", "Together these used 5.9 vCPU-minutes."]}}